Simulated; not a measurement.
{"formula": "N", "space_group": "R-3c", "property": "Bader charges", "method": {"name": "r²SCAN+rVV10, with Bader's analysis of the density", "program": "our DFT code", "known_error": "In our tests on over 100 crystals, our DFT code's and VASP's mean charges of an element differed by 0.01 e in the median, and by about 0.3 e at most, in perchlorates, where our DFT code's match a calculation with all the electrons."}, "notes": ["A Bader charge is not an oxidation state: in a salt it's usually smaller, and in an alloy it also counts how the atoms share the space.", "Our own script averages the atoms' charges, and gives any maximum of the density on a bond between two like atoms of a non-metal or metalloid to those atoms.", "The remaining notes are on the crystal's structure and ground state.", "In a crystal of molecules, the gap in r²SCAN+rVV10 was typically 35 to 45% narrower than by G₀W₀ in our tests."], "values": {"mean_charges_e": {"N": 0.0}, "mean_basin_volumes_Å3": {"N": 19.5}}, "structure": {"cell": {"a": 9.321, "c": 12.86}, "sites": [["N", "12c", 0, 0, 0.0425], ["N", "36f", 0.0557, 0.2665, 0.2258]], "relaxed_in": "r²SCAN+rVV10", "starting_structure": "a calculated one from the Materials Project"}, "ground_state": {"method": "r²SCAN+rVV10", "program": "our DFT code", "energy_above_hull_meV_per_atom": 0, "magnetic_order": "none"}, "notes_on_the_results": {"notes": ["The basins leave out 3% of the cell, where the density is under 0.001 electrons per bohr³."]}, "run_times": {"this_property": ["Our DFT code, r²SCAN+rVV10 single point with Bader charges (16 atoms, 112 k-points): 23 s on 4 vCPUs (Intel Xeon)."]}}